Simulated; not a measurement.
{"formula": "AgCrTiS4", "space_group": "I2_12_12_1", "property": "vacancy", "of": {"defect": "Cr vacancy", "charge": 0}, "method": {"name": "r²SCAN supercell, relaxed in a fixed cell", "program": "dft", "known_error": "In 25 pure metals the vacancy's energy was 0.3 eV from the measured one on average and up to 1.1 eV off, and five vacancies other than O's in compounds with a gap were 0.2 to 1.1 eV too low; no alloy or metallic compound was checked, and of magnetic compounds only two oxides, whose O vacancies were 0.3 and 0.9 eV too high."}, "notes": ["It is in an antiferromagnetic supercell of 84 atoms that repeats every 10.3 Å.", "In the compound the chemical potential of Cr is at most its element's, and wherever it is lower, the vacancy costs less by as much.", "This functional tends to spread holes that may really be localised, with a distortion and a deep level, and no starting structure was made to localise a single one.", "Only the neutral defect was calculated, though in a crystal with a gap a charged one may cost less.", "The remaining notes are on the crystal's structure and ground state.", "r²SCAN can choose the wrong magnetic order, or give one to a crystal that really has none."], "caution": "Some of these results are doubtful; see the notes after them.", "values": {"formation_energy_with_its_atom_put_in_its_element_eV": 4.32, "the_same_with_no_atom_moved_eV": 5.17, "element_as": "antiferromagnetic bcc Cr (space group Im-3m)", "change_of_net_moment_muB": null}, "structure": {"cell": {"a": 7.219, "b": 7.321, "c": 10.19}, "sites": [["Ag", "4c", 0, 0.25, 0.1274], ["Cr", "4a", 0.4984, 0, 0.25], ["Ti", "4b", 0.25, 0.7665, 0], ["S", "8d", 0.0031, 0.4764, 0.5114], ["S", "8d", 0.2201, 0.2516, 0.7376]], "relaxed_in": "r²SCAN", "starting_structure": "a calculated one from the Materials Project"}, "ground_state": {"method": "r²SCAN", "program": "dft", "energy_above_hull_meV_per_atom": 4, "magnetic_order": "antiferromagnetic"}, "notes_on_the_results": {"notes": ["Relaxing moves the nearest atoms: 6 S by 0.02 to 0.30 Å outwards.", "It has a net moment of 4.80 μB. This cell's electrons don't divide between the spins in whole numbers, as a lone defect's would, so its moment is unsure. The crystal's gap in r²SCAN is 0.19 eV, and the vacancy leaves 3.0 holes in the valence band or near it. Electrons or holes crowd the band of so small a cell, and an estimate of that, 0.27 eV, has been taken off the energy. Even so, the vacancy's energy can lie 0.5 eV from a lone one's.", "A learned potential (PET-OMat) gave DFT its first guess. It also pushed the atoms around this vacancy to look for other minima, and the lowest that it reached in that way led DFT to a higher form. From the undistorted crystal, DFT reached the same energy. Seven further starting structures for DFT had a new bond between two of the vacancy's anions, or one anion moved into the empty site. Those gave no clearly lower form. Also relaxed: the same site from a starting structure with bonded anions, 0.31 eV higher (its largest move is S's 0.54 Å and its shortest new contact is S–S at 2.14 Å); the same site from a pushed guess, 0.40 eV higher (its largest move is S's 0.66 Å and its shortest new contact is S–S at 2.14 Å); the same site from a starting structure with an anion in the empty site, 0.65 eV higher (its largest move is S's 2.03 Å, its shortest new contact is S–S at 2.11 Å and its highest filled level lies about 0.1 eV above the valence band); the same site from a starting structure with bonded anions, 0.73 eV higher; the same site from a starting structure with an anion in the empty site, 0.99 eV higher; the same site from a starting structure with an anion in the empty site, 1.14 eV higher. A hybrid might put the form with bonded anions lowest, since a functional without exact exchange favours holes that are spread out. HSE with 34.5% exact exchange and spin–orbit coupling puts the Te–Te pair of CdTe's Cd vacancy 0.52 eV under the tetrahedral form (Kavanagh et al., arXiv:2103.00984).", "The remaining notes are on the crystal's structure and ground state.", "Calculated moments can open a gap as narrow as this crystal's in one that is really a metal, as r²SCAN's do in TaSe₂, though a real gap may also be wider."]}, "run_times": {"this_property": ["The learned potential PET-OMat, relaxations of a supercell with a vacancy (83 atoms, 1 defect position): 87 s on 16 vCPUs (AMD EPYC).", "r²SCAN relaxation in a fixed cell, 11 runs (8 k-points, spin-polarised): from 81 s (83 atoms, 7 steps) to 8.3 min (83 atoms, 12 steps) on 16 vCPUs, summing to 37 min.", "r²SCAN single point, 14 runs (spin-polarised): from 39 s (83 atoms, 8 k-points) to 5.8 min (83 atoms, 36 k-points) on 16 vCPUs, summing to 24 min.", "r²SCAN single point (28 atoms, 24 k-points, spin-polarised): 36 s on 4 vCPUs (AMD EPYC).", "Together these used 17 vCPU-hours.", "Its runs, timed or not, include those on the perfect crystal, but not any shared ones behind its element's energy."]}}